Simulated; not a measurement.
{"material": "amorphous SiO₂/largely crystalline HfO₂ with an oxide layer of 75% Mo and 25% Ge", "family": "dipole layers between amorphous silica and largely crystalline hafnia", "design": {"dopant": "Ge", "codopant": "Mo", "share": 75}, "added_cations_1e14_per_cm2": {"Ge": 1.81, "Mo": 5.44}, "method": "Learned potentials made this structure. NEP89 quenched the two films, and PET-MAD relaxed them, and then, with every mass set to 25 u, melted the middle of the stack at 5000 K, held it at 3200 K for 4.5 ps, cooled it to 1400 K in 9 ps and then to 100 K, and relaxed it. r²SCAN at 500 eV (PAW, Γ point, dipole correction) then relaxed it for up to 12 steps, towards 0.12 eV/Å. Atoms tagged 0 stayed where the potentials put them, and those tagged 2 moved as one body. The undoped stacks' and crystalline oxides' values were calculated beforehand in the DFT code, with the same PAW files. A threshold shift is the vacuum step of a blank, which is the same stack with a layer of HfO₂, less this stack's.", "check_against_measurements": "This method missed its check: for six elements, differences between mean shifts were 0.32 V off, where 0.25 was allowed and predicting no change gives 0.44. That supports a large change's direction, and not its size. The other quantities are unchecked. No measured shift was compared for Ge. No measured shift was compared for Mo.", "limits": "There is no silicon channel, gate metal or fixed charge, and the layer was put at the interface by hand. The potentials have no explicit long-range electrostatics. PET-MAD's energies favour large dipoles more than r²SCAN's do, so it probably exaggerates differences between layers. The slab's free faces can set its gap. The melt's height is fixed by an assumed volume for each oxide, which the added thickness mostly repeats.", "note": "This is one small glass. Its step scatters from glass to glass by 0.6 to 1.2 V, depending on the layer, so only the mean of many is a prediction. A state's shares are as the DFT code divides it among the atoms, and another division would give other shares.", "zero_of_the_shifts": "The blank only adds HfO₂ to HfO₂, which should shift nothing, yet its vacuum step lies 0.26 ± 0.05 V from that of the stack with no layer, for an unknown cause. So the zero of these shifts is unsure by about that much, and those from the blank were mostly more negative than the measured ones. This layer's mean shift is negative from the blank and positive from the stack with no layer, so the calculation doesn't show which way it moves a threshold.", "threshold_shift_of_all_cells_V": {"mean": -0.179, "standard_error": 0.084, "cells": 123, "mean_from_the_stack_with_no_layer": 0.086}, "r2SCAN": {"vacuum_step_hafnia_less_silica_eV": -2.432, "slab_gap_eV": 1.347, "highest_filled_state_shares": {"O": 0.95, "Si": 0.05, "Hf": 0.0, "Ge": 0.0, "Mo": 0.0}, "lowest_empty_state_shares": {"O": 0.35, "Si": 0.0, "Hf": 0.05, "Ge": 0.0, "Mo": 0.6}, "threshold_shift_V": 1.664, "largest_force_left_eV_per_angstrom": 0.063, "dopants": {"Ge": {"effective_coordination_number": 3.93, "oxygen_bond_angstrom": 1.755, "share_of_its_oxygens_on_Si": 0.43, "share_of_its_oxygens_on_Hf": 0.14}, "Mo": {"effective_coordination_number": 4.05, "oxygen_bond_angstrom": 1.803, "share_of_its_oxygens_on_Si": 0.19, "share_of_its_oxygens_on_Hf": 0.48}}, "Si_O_Si_bridges": 43, "oxygens_on_one_Si": 11, "O_O_bonds": 0}, "structure_from_the_learned_potentials": {"cell_angstrom": [10.5, 10.5, 31.0], "elements": "O Si Si O O Si Si O O Si O O O O O O Si Si O O O O O Si O O O O O Si O O Si Si Si O O O O O Si O Si O O Si O Si O O O O O O Si Si Si O Si O Si O O O O O Si Si Si O O O O O Hf O O O O O Hf O Hf O Hf O O O O Hf O O O O O Hf O Hf Hf O Hf O O Hf Hf O O O O Hf O O Hf O O Hf Hf O Hf Hf O Hf Hf O O O Hf O O O O Hf O Hf O O Hf Hf O O O O O O O O O O O O O Ge O O Mo O Mo O O O O O Ge Mo Mo O O Mo O O Mo O O O", "tags": "100010010110110111110011000011111010011100101100100110011100101100100111222212212121221211222221122221211212112212211212111111212112211222111111111111111111111111111111111111", "positions_angstrom": [[0.785, 3.473, 10.844], [0.858, 0.258, 6.877], [0.683, 7.931, 6.529], [0.767, 7.976, 8.159], [3.471, 6.679, 16.895], [5.648, 7.048, 6.784], [1.409, 3.101, 6.942], [3.714, 5.856, 12.902], [6.904, 7.275, 5.731], [3.524, 0.976, 12.267], [9.604, 9.273, 12.905], [8.52, 2.298, 8.405], [5.024, 0.482, 11.805], [1.838, 8.522, 15.744], [2.857, 6.079, 8.249], [2.587, 10.176, 12.536], [1.094, 6.406, 11.765], [6.341, 0.247, 10.88], [8.176, 7.846, 11.199], [2.104, 8.909, 10.274], [10.346, 3.455, 6.684], [1.143, 9.414, 5.995], [3.605, 1.633, 13.784], [8.927, 9.275, 11.356], [4.306, 6.373, 6.128], [8.108, 4.556, 7.183], [7.948, 8.412, 7.816], [8.141, 2.042, 5.931], [7.736, 10.341, 11.63], [7.795, 2.69, 9.81], [10.474, 6.937, 10.695], [2.308, 6.136, 10.752], [4.681, 6.704, 11.819], [8.178, 8.204, 6.195], [3.633, 5.073, 16.672], [1.36, 10.481, 8.4], [1.685, 6.778, 6.001], [2.799, 1.82, 11.062], [6.172, 9.554, 9.768], [1.584, 7.73, 12.6], [8.206, 0.493, 6.485], [6.148, 6.028, 7.932], [9.966, 3.969, 11.722], [6.993, 0.261, 7.58], [0.51, 5.164, 12.555], [2.582, 8.745, 11.809], [1.627, 2.932, 8.529], [8.802, 3.104, 7.008], [10.026, 9.556, 10.18], [5.395, 8.51, 7.513], [6.852, 3.969, 9.434], [8.908, 2.849, 10.937], [4.78, 6.153, 10.304], [9.749, 0.4, 6.999], [2.838, 5.842, 6.655], [2.12, 2.991, 10.103], [8.924, 6.491, 10.691], [6.026, 6.531, 12.794], [6.639, 9.308, 8.248], [1.596, 1.596, 6.309], [3.543, 1.294, 15.393], [2.412, 4.269, 6.369], [4.12, 8.216, 11.801], [6.642, 1.63, 10.161], [9.667, 7.594, 6.006], [8.064, 9.692, 5.49], [3.363, 5.573, 9.706], [0.899, 9.18, 9.25], [7.376, 5.182, 8.5], [8.443, 6.145, 9.204], [9.74, 3.18, 13.219], [3.398, 3.985, 9.906], [4.564, 6.574, 23.698], [4.233, 8.323, 25.509], [3.085, 10.074, 25.083], [7.042, 4.824, 25.463], [5.859, 1.349, 21.938], [9.486, 8.326, 25.506], [7.085, 10.077, 23.504], [4.962, 7.621, 15.045], [0.421, 1.324, 23.977], [9.678, 10.21, 15.806], [5.678, 4.823, 23.985], [6.251, 8.292, 21.899], [3.088, 3.073, 25.081], [1.79, 4.829, 25.459], [10.073, 4.447, 18.089], [7.091, 6.568, 23.502], [3.0, 1.358, 21.189], [4.599, 8.278, 19.466], [4.561, 3.074, 23.69], [4.559, 10.076, 23.699], [9.812, 6.577, 23.694], [1.789, 1.324, 25.449], [9.486, 4.829, 25.51], [8.763, 1.284, 16.728], [6.899, 1.241, 17.73], [8.341, 6.574, 25.086], [5.676, 1.326, 23.988], [9.484, 1.32, 25.505], [8.339, 3.075, 25.092], [9.451, 8.448, 18.415], [1.836, 3.078, 23.497], [9.85, 5.023, 20.143], [1.129, 2.968, 17.336], [7.091, 3.074, 23.505], [8.268, 5.873, 18.898], [9.812, 3.078, 23.701], [8.21, 4.632, 21.244], [9.87, 1.104, 20.214], [9.805, 10.074, 23.688], [7.044, 8.324, 25.455], [6.877, 3.045, 21.37], [1.836, 10.071, 23.496], [1.84, 6.573, 23.497], [1.847, 2.991, 21.148], [7.11, 6.497, 21.387], [4.23, 1.328, 25.509], [4.547, 4.961, 19.942], [3.088, 6.573, 25.084], [3.114, 4.615, 21.294], [2.126, 10.135, 21.451], [2.05, 6.631, 21.3], [3.314, 6.524, 19.664], [5.816, 6.609, 19.818], [7.98, 1.556, 20.621], [0.426, 4.828, 23.982], [3.062, 9.017, 18.161], [1.792, 8.326, 25.454], [8.785, 5.166, 11.566], [0.75, 9.912, 19.882], [8.339, 10.073, 25.085], [7.042, 1.328, 25.464], [6.909, 10.209, 21.321], [3.34, 8.571, 21.102], [4.232, 4.82, 25.504], [0.425, 8.327, 23.978], [5.674, 8.325, 23.985], [5.748, 9.814, 19.85], [0.813, 8.29, 21.859], [5.755, 4.853, 21.783], [4.646, 4.868, 15.386], [10.296, 3.08, 20.46], [4.317, 1.288, 18.571], [4.459, 4.34, 17.912], [2.203, 1.676, 16.195], [0.663, 5.074, 21.756], [5.473, 8.509, 17.476], [3.913, 10.202, 15.687], [8.934, 7.197, 20.961], [4.782, 2.176, 16.141], [4.942, 6.026, 14.144], [0.631, 6.781, 19.768], [7.456, 3.666, 17.243], [8.634, 3.478, 14.582], [5.837, 3.26, 19.62], [5.438, 2.291, 17.883], [2.185, 4.429, 16.529], [0.569, 1.176, 21.866], [9.267, 5.011, 15.628], [1.989, 3.068, 19.141], [7.399, 8.845, 15.142], [6.34, 7.827, 16.175], [3.344, 8.553, 16.47], [10.057, 8.384, 19.992], [7.219, 6.385, 16.502], [8.865, 9.746, 20.751], [8.424, 5.104, 17.282], [9.966, 2.661, 16.029], [7.264, 4.324, 14.058], [9.163, 8.952, 14.655], [10.058, 1.42, 18.248], [9.874, 7.524, 15.1], [7.826, 1.891, 14.988]]}, "structure_after_r2SCAN": {"cell_angstrom": [10.5, 10.5, 31.0], "elements": "O Si Si O O Si Si O O Si O O O O O O Si Si O O O O O Si O O O O O Si O O Si Si Si O O O O O Si O Si O O Si O Si O O O O O O Si Si Si O Si O Si O O O O O Si Si Si O O O O O Hf O O O O O Hf O Hf O Hf O O O O Hf O O O O O Hf O Hf Hf O Hf O O Hf Hf O O O O Hf O O Hf O O Hf Hf O Hf Hf O Hf Hf O O O Hf O O O O Hf O Hf O O Hf Hf O O O O O O O O O O O O O Ge O O Mo O Mo O O O O O Ge Mo Mo O O Mo O O Mo O O O", "tags": "100010010110110111110011000011111010011100101100100110011100101100100111222212212121221211222221122221211212112212211212111111212112211222111111111111111111111111111111111111", "positions_angstrom": [[0.854, 3.462, 10.842], [0.858, 0.258, 6.877], [0.683, 7.931, 6.529], [0.767, 7.976, 8.159], [3.835, 6.572, 16.78], [5.648, 7.048, 6.784], [1.409, 3.101, 6.942], [3.868, 5.87, 12.934], [6.904, 7.275, 5.731], [3.597, 0.946, 12.235], [9.769, 9.284, 12.807], [8.52, 2.298, 8.405], [5.08, 0.433, 11.781], [2.174, 8.426, 15.69], [2.857, 6.079, 8.249], [2.652, 10.156, 12.525], [1.149, 6.389, 11.759], [6.404, 0.228, 10.88], [8.238, 7.829, 11.224], [2.104, 8.902, 10.278], [10.346, 3.455, 6.684], [1.143, 9.414, 5.995], [3.772, 1.582, 13.751], [8.968, 9.266, 11.328], [4.306, 6.373, 6.128], [8.108, 4.556, 7.183], [7.948, 8.412, 7.816], [8.141, 2.042, 5.931], [7.788, 10.322, 11.653], [7.816, 2.706, 9.808], [10.524, 6.902, 10.687], [2.383, 6.112, 10.778], [4.75, 6.691, 11.76], [8.178, 8.204, 6.195], [4.002, 4.972, 16.537], [1.36, 10.481, 8.4], [1.685, 6.778, 6.001], [2.862, 1.801, 11.048], [6.231, 9.533, 9.783], [1.65, 7.707, 12.598], [8.206, 0.493, 6.485], [6.148, 6.028, 7.932], [10.036, 3.964, 11.7], [6.993, 0.261, 7.58], [0.577, 5.146, 12.556], [2.634, 8.726, 11.79], [1.627, 2.932, 8.529], [8.802, 3.104, 7.008], [10.022, 9.556, 10.132], [5.395, 8.51, 7.513], [6.852, 3.969, 9.434], [8.952, 2.88, 10.911], [4.816, 6.131, 10.252], [9.749, 0.4, 6.999], [2.838, 5.842, 6.655], [2.169, 2.967, 10.08], [8.966, 6.47, 10.701], [6.183, 6.482, 12.605], [6.639, 9.308, 8.248], [1.596, 1.596, 6.309], [3.863, 1.184, 15.334], [2.412, 4.269, 6.369], [4.172, 8.198, 11.762], [6.699, 1.622, 10.192], [9.667, 7.594, 6.006], [8.064, 9.692, 5.49], [3.393, 5.554, 9.682], [0.899, 9.18, 9.25], [7.376, 5.182, 8.5], [8.447, 6.126, 9.23], [9.902, 3.078, 13.152], [3.438, 3.966, 9.877], [4.977, 6.496, 23.56], [4.647, 8.245, 25.37], [3.498, 9.996, 24.944], [7.456, 4.746, 25.324], [6.259, 1.277, 21.799], [9.9, 8.249, 25.368], [7.498, 9.999, 23.365], [5.341, 7.553, 14.948], [0.835, 1.246, 23.838], [10.192, 10.102, 15.672], [6.091, 4.745, 23.846], [6.648, 8.209, 21.75], [3.501, 2.995, 24.942], [2.204, 4.751, 25.32], [10.444, 4.373, 17.968], [7.504, 6.49, 23.363], [3.397, 1.284, 21.053], [5.01, 8.197, 19.352], [4.974, 2.996, 23.551], [4.973, 9.998, 23.56], [10.226, 6.499, 23.555], [2.202, 1.246, 25.31], [9.899, 4.751, 25.371], [9.18, 1.105, 16.599], [7.326, 1.207, 17.622], [8.754, 6.496, 24.948], [6.089, 1.248, 23.849], [9.897, 1.242, 25.366], [8.753, 2.997, 24.953], [9.872, 8.329, 18.298], [2.249, 3.0, 23.358], [10.237, 4.95, 20.007], [1.487, 2.885, 17.238], [7.505, 2.996, 23.366], [8.628, 5.756, 18.796], [10.225, 3.0, 23.562], [8.612, 4.549, 21.131], [10.262, 1.027, 20.089], [10.219, 9.996, 23.55], [7.458, 8.246, 25.316], [7.276, 2.97, 21.228], [2.249, 9.993, 23.357], [2.253, 6.495, 23.358], [2.238, 2.919, 21.018], [7.513, 6.411, 21.243], [4.644, 1.25, 25.37], [4.944, 4.881, 19.799], [3.501, 6.495, 24.946], [3.517, 4.537, 21.161], [2.528, 10.065, 21.312], [2.456, 6.548, 21.16], [3.712, 6.446, 19.536], [6.213, 6.519, 19.679], [8.382, 1.472, 20.51], [0.84, 4.75, 23.843], [3.443, 8.916, 18.075], [2.206, 8.248, 25.315], [8.848, 5.165, 11.609], [1.15, 9.838, 19.747], [8.752, 9.995, 24.946], [7.455, 1.25, 25.325], [7.305, 10.138, 21.181], [3.729, 8.486, 20.987], [4.646, 4.742, 25.365], [0.839, 8.25, 23.84], [6.087, 8.247, 23.846], [6.144, 9.751, 19.715], [1.203, 8.214, 21.716], [6.15, 4.774, 21.646], [5.032, 4.788, 15.267], [10.69, 3.001, 20.335], [4.746, 1.231, 18.472], [4.836, 4.244, 17.776], [2.561, 1.536, 16.204], [1.068, 4.99, 21.623], [5.848, 8.41, 17.39], [4.269, 10.097, 15.589], [9.341, 7.101, 20.834], [5.14, 2.066, 16.018], [5.235, 5.966, 14.027], [1.037, 6.694, 19.636], [7.772, 3.663, 17.012], [8.872, 3.368, 14.561], [6.272, 3.21, 19.468], [5.839, 2.232, 17.736], [2.563, 4.306, 16.392], [0.972, 1.096, 21.733], [9.654, 4.903, 15.509], [2.384, 3.013, 19.02], [7.759, 8.893, 15.147], [6.708, 7.777, 16.067], [3.694, 8.452, 16.379], [10.475, 8.303, 19.88], [7.664, 6.384, 16.372], [9.252, 9.653, 20.603], [8.804, 5.054, 17.144], [10.296, 2.549, 15.942], [7.523, 4.255, 14.054], [9.502, 8.894, 14.559], [10.443, 1.307, 18.138], [10.177, 7.419, 14.906], [8.148, 1.73, 14.943]]}, "run_times": ["melt and quench of 2 cells with the learned potential PET-MAD, 64 runs (174 atoms): 3,781 to 7,024 s each on 4 vCPUs (AMD EPYC, Intel Xeon).", "r²SCAN relaxation, 128 runs (174 atoms): 132 to 1,080 s each on 16 vCPUs (AMD EPYC, Intel Xeon).", "HSE06 single point, 3 runs (174 atoms): 662 to 1,084 s each on 16 vCPUs (AMD EPYC, Intel Xeon)."]}